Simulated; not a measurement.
{"film": "amorphous In–Zn oxide (In:Zn = 1:2)", "defect": "one added H", "method": "Plane-wave PAW DFT in VASP 6.6.1, with the potentials In_d, Ga_d_GW, Zn, O and H, at 450 eV, in a periodic amorphous cell of about 72 metal atoms, made self-consistent at the one k-point (¼, ¼, ¼). Each run begins with a rough one in PBEsol, which in a charged cell gives a BRMIX warning, as it starts from neutral atoms. Every run is a single point at a structure that r²SCAN relaxed in our DFT code, in a cell that a learned potential had quenched. A defect's structure is a minimum from a search about one site. It needn't be the lowest there, nor its charge the stable one. The cell has one defect for about 100 O, and a uniform background cancels any charge. Its O are matched to the perfect film's by the least movement, which also names any vacant site, and a distance from the defect is from the nearest of that site and its H. r²SCAN and LAK are meta-GGAs, and HSE06 is a screened hybrid. A hyperfine coupling, as ESR or ENDOR sees it, is between the cell's one unpaired electron and a nucleus, with the atoms at rest, scalar relativity and no spin–orbit coupling. It has an isotropic (Fermi contact) part and a dipolar one, and its principal values include both. The core's polarisation is included for O, and left out for the metals. The nuclear g-factors are 5.586 for ¹H, −0.758 for ¹⁷O, 1.231 for ¹¹⁵In, 1.344 for ⁶⁹Ga and 0.350 for ⁶⁷Zn, from PySCF's table. An atom's spin is that within its own sphere, so the atoms' spins add up to less than one, and H's small sphere holds only about 37% of a neutral H atom's. The spread is the share of the atoms over which the spin lies, by the participation ratio of their spins' sizes. The pattern's standard deviation is that in field of all the ESR lines together, resolved splittings included, from the couplings of all the cell's In, Ga and H, taken as those isotopes, over all directions, at a g of 2 and in a much greater field. It isn't one line's width, and where one nucleus gives most of it, ESR may see separate lines. In, Ga and Zn count as bonded to O within 2.65, 2.35 and 2.5 Å, and to H within 2.45, 2.2 and 2.25, and H to O within 1.3.", "film's_making": "The film is modelled by 7 cubic, periodic and stoichiometric cells of 156 atoms, with no surface and no hydrogen of their own. A learned potential cooled each from a melt, at 10 K/ps from 1,900 to 700 K, at no pressure. 1 more of this film's cells was dropped for beginning to crystallise. r²SCAN relaxed the cells to zero pressure, though a cube keeps a shear stress of about 1 GPa, and aged them: it put a vacancy (neutral, and +2) or a proton at each O, or a hydride beside each metal atom, relaxed, undid that and relaxed again, and kept any form that was over 0.04 eV lower with no O–O or metal–metal bond. A wider search can still find lower ones. A sputtered or ALD film isn't made so, and its structure may differ.", "known_errors": "Such a form is almost never the stable one, and many sites have none. Of about 2,100, 99% lay over the mean of the two neighbouring charges in HSE06, and a neutral H atom by 1.7 to 3.2 eV. In eight small radicals in r²SCAN, each element's largest principal values were on average within 3% of those of PySCF with all electrons. In another, whose spin lies in a p orbital of O, r²SCAN's isotropic part there was 50% too large, and HSE06's 4%. At a Zn with spin in its d shell, the core's term that is left out can exceed the isotropic coupling. In six defects' cells in r²SCAN, four k-points moved the largest isotropic coupling by at most 3%, though in three the gap closed, so a larger cell, which wasn't tried, might not hold the electron so. LAK's and HSE06's values are at r²SCAN's structure, and would differ at their own. No second code has repeated a film.", "lab_check": "Against the largest principal values at ten nuclei, of interstitial Zn in ZnSe, H in CaF₂, muonium in MgO and the radicals ZnH, GaO and InO, HSE06's median miss was 5%, with eight within 30%, which passes our bars of 15% and three quarters. r²SCAN's was 5%, and LAK's 6%. But the only Ga and In among them, in GaO and InO, were 46 and 68% too small in HSE06, 30 and 44% in r²SCAN, and 10 and 12% in LAK. We found no measured coupling of a vacancy, or in a film.", "series": "Hyperfine couplings: added H atoms in amorphous In–Zn oxide (In:Zn = 1:2)", "cell": {"name": "cell 1, site 154", "atoms_with_no_defect": "In24 Zn48 O84", "side_Å": 12.46, "film's_density_g/cm³": 6.17}, "charge": "0", "hydrogen_is": "H on metal", "atoms_within_4_Å_of_the_defect_or_described_below,_by_their_numbers_in_this_cell,_xyz_in_Å": "H 156: 0.00 0.00 0.00; Zn 45: -1.61 -0.45 -0.56; Zn 65: 0.17 0.08 1.80; Zn 38: 0.83 -1.62 -0.68; O 92: -1.00 1.10 -1.68; O 154: 1.73 0.04 -1.51; O 126: 0.53 -1.92 1.37; O 129: -0.47 1.94 1.44; O 100: -1.99 -0.74 1.36; O 113: -0.87 -2.19 -1.35; Zn 24: -0.55 2.68 -0.43; O 95: 2.35 0.23 1.56; In 4: 2.96 1.27 -0.22; In 14: 0.69 1.10 -2.97; O 84: 1.58 2.87 -0.01; O 114: 2.66 -2.24 -0.55; In 16: -1.37 -2.81 1.72; O 104: -3.36 -0.34 -1.41; In 15: 2.64 -2.02 1.55; Zn 42: -2.31 2.22 1.98; O 137: 0.08 0.23 3.81", "electrons": "one fewer than O²⁻, OH⁻, H⁻ and H₂ need, as with a neutral H atom or a hole on O", "spin's_spread": {"r²SCAN": 0.061, "LAK": 0.063, "HSE06": 0.051}, "atom_with_the_most_spin_in_its_sphere": {"r²SCAN": "H 156", "LAK": "H 156", "HSE06": "H 156"}, "nuclei,_which_are_any_H_and_the_atoms_with_the_most_spin_or_contact_density": [{"nucleus": "¹H of atom 156", "neighbours_(and_how_many_O_each_metal_has)": "Zn at 1.77 Å (4 O), Zn at 1.81 Å (5 O), Zn at 1.94 Å (4 O); nearest O at 2.25 and 2.30 Å", "spin_in_s,_p_and_d": {"r²SCAN": "0.187 0.001 0.000", "LAK": "0.187 0.001 0.000", "HSE06": "0.221 0.000 0.000"}, "isotropic_coupling_MHz": {"r²SCAN": 735, "LAK": 729, "HSE06": 848}, "principal_values_MHz": {"r²SCAN": [733, 735, 736], "LAK": [728, 730, 731], "HSE06": [846, 848, 850]}}, {"nucleus": "¹⁷O of atom 92", "neighbours_(and_how_many_O_each_metal_has)": "Zn at 2.00 Å (4 O), Zn at 2.06 Å (5 O), In at 2.13 Å (5 O), In at 2.19 Å (6 O); H at 2.25 Å", "from_the_defect_Å": 2.24, "in_the_perfect_film": "Zn at 1.97 Å (4 O), Zn at 2.04 Å (5 O), In at 2.13 Å (5 O), In at 2.20 Å (6 O)", "moved_from_there_Å": 0.11, "spin_in_s,_p_and_d": {"r²SCAN": "0.005 0.090 0.000", "LAK": "0.005 0.094 0.000", "HSE06": "0.005 0.095 0.000"}, "isotropic_coupling_MHz": {"r²SCAN": -38.2, "LAK": -41.9, "HSE06": -37.0}, "principal_values_MHz": {"r²SCAN": [-20.8, -21.1, -72.6], "LAK": [-24.7, -25.2, -75.7], "HSE06": [-18.5, -18.8, -73.7]}}, {"nucleus": "¹⁷O of atom 126", "neighbours_(and_how_many_O_each_metal_has)": "Zn at 2.08 Å (5 O), Zn at 2.09 Å (4 O), In at 2.12 Å (5 O), In at 2.12 Å (6 O)", "from_the_defect_Å": 2.42, "in_the_perfect_film": "Zn at 2.02 Å (5 O), Zn at 2.05 Å (4 O), In at 2.14 Å (5 O), In at 2.14 Å (6 O)", "moved_from_there_Å": 0.15, "spin_in_s,_p_and_d": {"r²SCAN": "0.004 0.073 0.000", "LAK": "0.004 0.075 0.000", "HSE06": "0.004 0.082 0.000"}, "isotropic_coupling_MHz": {"r²SCAN": -30.4, "LAK": -32.6, "HSE06": -29.6}, "principal_values_MHz": {"r²SCAN": [-16.3, -16.4, -58.6], "LAK": [-19.1, -19.3, -59.5], "HSE06": [-13.6, -13.7, -61.4]}}, {"nucleus": "⁶⁷Zn of atom 45", "neighbours": "O at 1.94, 1.98, 2.00 and 2.05 Å; H at 1.77 Å; nearest metal Zn at 2.71 Å", "from_the_defect_Å": 1.77, "in_the_perfect_film": "O at 1.95, 1.96, 1.97 and 2.00 Å; nearest metal Zn at 2.81 Å", "moved_from_there_Å": 0.11, "spin_in_s,_p_and_d": {"r²SCAN": "-0.006 -0.003 0.067", "LAK": "-0.007 -0.004 0.071", "HSE06": "-0.007 -0.001 0.058"}, "isotropic_coupling_MHz": {"r²SCAN": -28.7, "LAK": -28.6, "HSE06": -31.9}, "principal_values_MHz": {"r²SCAN": [-13.9, -30.6, -41.7], "LAK": [-12.9, -30.5, -42.4], "HSE06": [-17.4, -34.5, -43.8]}}, {"nucleus": "⁶⁷Zn of atom 65", "neighbours": "O at 2.00, 2.01, 2.08, 2.21 and 2.35 Å; H at 1.81 Å; nearest metal Zn at 3.01 Å", "from_the_defect_Å": 1.81, "in_the_perfect_film": "O at 1.96, 2.02, 2.03, 2.20 and 2.32 Å; nearest metal Zn at 3.13 Å", "moved_from_there_Å": 0.04, "spin_in_s,_p_and_d": {"r²SCAN": "-0.004 0.002 0.052", "LAK": "-0.004 0.001 0.054", "HSE06": "-0.005 0.003 0.045"}, "isotropic_coupling_MHz": {"r²SCAN": -18.4, "LAK": -18.2, "HSE06": -21.8}, "principal_values_MHz": {"r²SCAN": [-6.4, -19.0, -29.8], "LAK": [-5.7, -18.7, -30.1], "HSE06": [-9.9, -23.3, -32.1]}}, {"nucleus": "⁶⁷Zn of atom 38", "neighbours": "O at 1.92, 1.94, 2.06 and 2.09 Å; H at 1.94 Å; nearest metal Zn at 2.71 Å", "from_the_defect_Å": 1.94, "in_the_perfect_film": "O at 1.90, 1.94, 2.04 and 2.05 Å; nearest metal Zn at 2.80 Å", "moved_from_there_Å": 0.12, "spin_in_s,_p_and_d": {"r²SCAN": "-0.004 0.000 0.024", "LAK": "-0.004 -0.001 0.024", "HSE06": "-0.005 0.000 0.021"}, "isotropic_coupling_MHz": {"r²SCAN": -17.2, "LAK": -15.2, "HSE06": -20.8}, "principal_values_MHz": {"r²SCAN": [-10.6, -19.2, -21.7], "LAK": [-8.5, -17.2, -19.8], "HSE06": [-14.2, -23.1, -25.2]}}, {"nucleus": "¹¹⁵In of atom 14", "neighbours": "O at 2.08, 2.08, 2.13, 2.13 and 2.18 Å; nearest metal Zn at 2.98 Å", "from_the_defect_Å": 3.24, "in_the_perfect_film": "O at 2.09, 2.09, 2.13, 2.13 and 2.18 Å; nearest metal Zn at 2.99 Å", "moved_from_there_Å": 0.05, "spin_in_s,_p_and_d": {"r²SCAN": "-0.001 -0.002 0.001", "LAK": "-0.001 -0.002 0.001", "HSE06": "-0.001 -0.002 0.001"}, "isotropic_coupling_MHz": {"r²SCAN": -33.1, "LAK": -40.0, "HSE06": -32.8}, "principal_values_MHz": {"r²SCAN": [-32.7, -33.1, -33.4], "LAK": [-39.6, -40.0, -40.4], "HSE06": [-32.4, -32.9, -33.0]}}], "ESR_pattern's_standard_deviation_mT": {"whole": {"r²SCAN": 14.4, "LAK": 14.8, "HSE06": 16.5}, "without_the_nucleus_that_adds_most": {"r²SCAN": 6.0, "LAK": 6.9, "HSE06": 6.5}}, "run_times": ["r²SCAN single point with spin, and hyperfine couplings, in VASP (157 atoms): 1,169 s on 16 vCPUs (Intel Xeon).", "LAK single point with spin, and hyperfine couplings, in VASP (157 atoms): 2,094 s on 16 vCPUs (AMD EPYC).", "HSE06 single point with spin, and hyperfine couplings, in VASP (157 atoms): 4,276 s on 32 vCPUs (Intel Xeon)."]}